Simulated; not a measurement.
{"formula": "NaYZnSe3", "space_group": "P2_1/m", "property": "effective masses", "method": {"name": "r²SCAN+rVV10 without spin–orbit coupling or phonons, as the bare bands' conductivity masses, averaged over each edge's carriers at 300 K", "program": "The DFT code and BoltzTraP2 26.3.1", "known_error": "In our tests against HSE06 with spin–orbit coupling, r²SCAN's mean masses were 8% off for the electrons of 12 semiconductors and 13% off for the holes of nine, which were mostly too light."}, "notes": ["A carrier's mass is the harmonic mean over directions.", "The distance to the next band is the least at one k-point, among the states within 0.1 eV of the edge.", "The remaining notes are on the crystal's structure and ground state.", "The gap in r²SCAN+rVV10 is typically 20 to 30% too narrow, by our tests."], "values": {"electron_mass_mₑ": 0.57, "electron_masses_by_direction_mₑ": {"along b": 0.31, "along a": 0.51, "normal to the ab plane": 13}, "electron_density_of_states_mass_mₑ": 0.98, "effective_density_of_conduction_states_at_300_K_per_cm3": 2.4e+19, "conduction_bottom_at": "Γ", "distance_to_the_next_conduction_band_eV": 0.38, "hole_mass_mₑ": 0.9, "hole_masses_by_direction_mₑ": {"at 3° from [101]": 0.48, "along b": 1.1, "at 11° from [10−1]": 2.9}, "hole_density_of_states_mass_mₑ": 1.9, "effective_density_of_valence_states_at_300_K_per_cm3": 6.8e+19, "valence_top_at": "Γ", "distance_to_the_next_valence_band_eV": 0.0}, "structure": {"cell": {"a": 8.27, "b": 4.046, "c": 9.454, "beta": 103.33}, "sites": [["Na", "2e", 0.1924, 0.25, 0.2069], ["Y", "2e", 0.6702, 0.25, 0.1483], ["Zn", "2e", 0.0836, 0.25, 0.5997], ["Se", "2e", 0.0867, 0.25, 0.8558], ["Se", "2e", 0.5648, 0.25, 0.8396], ["Se", "2e", 0.7779, 0.25, 0.4726]], "relaxed_in": "r²SCAN+rVV10", "starting_structure": "a calculated one from the Alexandria database"}, "ground_state": {"method": "r²SCAN+rVV10", "program": "dft", "energy_above_hull_meV_per_atom": 89, "magnetic_order": "none"}, "run_times": {"this_property": ["r²SCAN+rVV10 single point with band energies, 6 runs (12 atoms, 30 k-points): from 5 s (bands at 55 k-points) to 28 s (bands at 320 k-points) on 16 vCPUs, summing to 80 s.", "r²SCAN+rVV10 single point with band energies (12 atoms, 30 k-points, bands at 1 k-point): 14 s on 4 vCPUs (Intel Xeon).", "BoltzTraP2, band interpolation and Boltzmann transport (12 atoms, 6 bands, 727 irreducible k-points): 35 s on 4 vCPUs (AMD EPYC).", "Together these used 25 vCPU-minutes."]}}